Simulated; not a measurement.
{"formula": "Fe2AlSi", "space_group": "P4/mmm", "property": "magnetic ground state among collinear orders", "method": {"name": "r²SCAN", "program": "dft", "known_error": "On metals of V to Ni other than oxides and halides in our tests, it told rightly whether a magnet has a net moment or is an antiferromagnet in 82 of 96, made strong magnets' net moments 14% too large on average, and gave moments to 13 of 22 that have no magnetic order. Its competing phases and elements may have used one too. Put on one zero, their energies agreed within 0.13 meV per atom in nine of ten, but about one magnetic run in fifty ended in another state."}, "notes": ["The moments are spins alone, and a site's is that within a sphere whose radius is about 0.4 of its atom's shortest bond.", "Moments that are too large can reverse the polarisation's sign, as they do in iron.", "r²SCAN puts the magnetic metals Cr, Fe and Co too low in energy beside many of their compounds, so one that has been made can seem unstable, most of all where that element is among its competing phases.", "In our tests r²SCAN made most magnetic metals' net moments too large, a few by over half. A weak moment can be several times too large, and even a large one may not be real."], "caution": "Some of these results are doubtful; see the notes after them.", "structure": {"cell": {"a": 3.92, "c": 2.787}, "sites": [["Fe", "2e", 0, 0.5, 0.5], ["Al", "1a", 0, 0, 0], ["Si", "1c", 0.5, 0.5, 0]], "relaxed_in": "r²SCAN", "starting_structure": "a calculated one from the Alexandria database"}, "values": {"magnetic_order": "ferromagnetic", "kind_of_order_is_decided_in_this_method": false, "net_moment_μB_per_formula_unit": 0.39, "magnetisation_T": 0.11, "site_moments_μB": {"Fe": 0.22}, "spin_polarisation_at_fermi_level_percent": -58, "list_of_orders": [{"order": "parallel spins", "energy_meV_per_magnetic_atom": 0}, {"order": "no moments", "energy_meV_per_magnetic_atom": 5.3}]}, "ground_state": {"method": "r²SCAN", "program": "dft", "energy_above_hull_meV_per_atom": 44}, "notes_on_the_results": {"notes": ["By their coarse meshes of k-points, the list's energies can be several meV off.", "The polarisation is averaged over about 0.1 eV, and is negative since it favours the minority spin.", "Another structure of this formula, one from OQMD in space group Pm-3m, lies 16 meV per atom below the crystal.", "The magnetic order is undecided, since the lowest states are too close to rank with confidence. One of them has no moments, and the values are for another. DFT often gives a metal weak moments that the real one lacks, so this one's may not be real.", "This is the lowest state found from 15 collinear starts. The list's distances and energies, per Fe, are from rougher runs with fewer k-points, on the structure relaxed from parallel spins. With the two compared states relaxed and with the full k-points, the best other state lies 3.2 meV per Fe higher."]}}